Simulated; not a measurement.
{"formula": "CaNpO2(SeO3)2", "space_group": "P-1", "property": "relaxed structure and formation energy", "method": {"name": "r²SCAN", "program": "dft", "known_error": "On compounds of Pa to Cm in our tests, with or without rVV10, it missed over 50 measured formation enthalpies by 0.07 to 0.08 eV per atom and 147 volumes by 2.2% on average."}, "notes": ["A learned potential took the relaxation's first steps, and DFT finished it. No distortion of lower symmetry was looked for, except any that an order of spins or orbitals brings, so the crystal may be unstable against one.", "The values with spin–orbit coupling rest on a further run, with no atom moved and the spins started along c. All the others leave it out. With Pa to Cm we haven't tested the coupling's effect on the formation energy against measurement, and it can differ much between functionals and between programs.", "The hull is built from a list of measured and predicted phases of these elements, in the same method. Most of those were relaxed by a learned potential and then loosely by DFT, which in a few left the potential's cell as it was.", "In our tests the cohesive energies of Th to Cm missed by up to 1 eV per atom.", "A label such as Se1 counts that element's sites, in the structure's order.", "The formation energy is relative to fcc Ca, α-Np, trigonal Se and O₂ molecules.", "Our list of phases has no other structure of this formula, so none was compared.", "A partly filled 5f shell has several states in r²SCAN, and a calculation can end in one that is up to 0.1 eV per atom above the lowest, with another gap and another ranking of the magnetic orders.", "The moments on neptunium are the spins alone, without the orbital moment, which opposes the spin and is usually as large or larger. The real moments on neptunium, and their order, may be quite different, or they may vanish.", "Neptunium has no stable isotope, so this crystal is radioactive.", "With spin–orbit coupling a gap in r²SCAN is usually too narrow, so it needn't be nearer the real one than the gap without.", "r²SCAN can choose the wrong magnetic order, or give one to a crystal that really has none."], "caution": "Some of these results are doubtful; see the notes after them.", "values": {"formation_energy_eV_per_atom": -2.078, "energy_above_hull_meV_per_atom": 0, "cohesive_energy_eV_per_atom": 4.93, "band_gap_eV": 1.31, "gap_is_direct": true, "least_direct_gap_eV": 1.31, "density_g_per_cm3": 5.1, "volume_Å3_per_atom": 15.26, "magnetic_order": "antiferromagnetic", "kind_of_order_is_decided_in_this_method": false, "net_moment_μB_per_formula_unit": 0.0, "formation_energy_with_spin_orbit_eV_per_atom": -2.086, "band_gap_with_spin_orbit_eV": 0.99, "dimensions_of_bonding": 3, "is_polar": false, "nearest_neighbours_Å": {"Se–O": 1.67, "Np–O": 1.76, "Ca–O": 2.32}, "neighbours": {"Ca": "8 O at 2.32 to 2.89 Å", "Np": "7 O (2 at 1.76 to 1.79 and 5 at 2.27 to 2.62 Å, the nearest two 178° apart)", "Se1 and Se2": "3 O at 1.67 to 1.78 Å [SeO₃ trigonal pyramid]", "O1": "1 Np at 1.76 Å", "O2": "1 Se at 1.78 Å, 1 Np at 2.27 Å and 2 Ca at 2.61 and 2.89 Å", "O3 and O8": "1 Se at 1.67 to 1.68 Å and 2 Ca at 2.32 to 2.41 Å", "O4": "1 Se at 1.70 Å, 1 Np at 2.44 Å and 1 Ca at 2.46 Å", "O5": "1 Se at 1.70 Å and 1 Np at 2.27 Å", "O6": "1 Np at 1.79 Å and 1 Ca at 2.50 Å", "O7": "1 Se at 1.71 Å and 2 Np at 2.36 and 2.62 Å"}, "shortest_distances_of_other_pairs_Å": {"Ca–Ca": 3.8, "Ca–Np": 3.98}, "lowest_mixture_of_other_formulas": [{"formula": "Np3O4(SeO3)3", "space_group": "Pbca", "share_of_atoms": 0.432, "formation_energy_eV_per_atom": -2.203, "structure_is_from": "the Materials Project"}, {"formula": "CaSeO4", "space_group": "Cmce", "share_of_atoms": 0.318, "formation_energy_eV_per_atom": -1.815, "structure_is_from": "the Materials Project"}, {"formula": "Ca2(Se2O5)(SeO3)", "space_group": "P-1", "share_of_atoms": 0.197, "formation_energy_eV_per_atom": -1.759, "structure_is_from": "the Materials Project"}, {"formula": "Np2O5", "space_group": "C2/c", "share_of_atoms": 0.053, "formation_energy_eV_per_atom": -3.315, "structure_is_from": "the Materials Project"}], "energy_above_that_mixture_meV_per_atom": -27}, "structure": {"cell": {"a": 5.555, "b": 6.667, "c": 11.026, "alpha": 103.17, "beta": 93.53, "gamma": 111.08}, "sites": [["Ca", "2i", 0.1694, 0.247, 0.4354], ["Np", "2i", 0.3325, 0.734, 0.8316], ["Se", "2i", 0.1856, 0.1853, 0.8741], ["Se", "2i", 0.2389, 0.706, 0.3514], ["O", "2i", 0.0558, 0.6448, 0.9056], ["O", "2i", 0.0567, 0.5197, 0.6501], ["O", "2i", 0.1765, 0.9023, 0.4544], ["O", "2i", 0.1742, 0.9795, 0.7468], ["O", "2i", 0.3911, 0.4176, 0.8394], ["O", "2i", 0.3935, 0.1816, 0.249], ["O", "2i", 0.3909, 0.1286, 0.9715], ["O", "2i", 0.4291, 0.6252, 0.436]], "relaxed_in": "r²SCAN", "before_relaxation": {"source": "a guess, made by putting other elements into another crystal's structure, and relaxing or resizing it with learned potentials", "space_group": "P-1", "cell": {"a": 5.641, "b": 6.703, "c": 11.161, "alpha": 103.84, "beta": 93.77, "gamma": 110.71}, "sites": [["Ca", "2i", 0.1733, 0.2439, 0.4327], ["Np", "2i", 0.3288, 0.7308, 0.8316], ["Se", "2i", 0.193, 0.1854, 0.876], ["Se", "2i", 0.2322, 0.7005, 0.3544], ["O", "2i", 0.0529, 0.6502, 0.9048], ["O", "2i", 0.0542, 0.5232, 0.6491], ["O", "2i", 0.1656, 0.8988, 0.4542], ["O", "2i", 0.1701, 0.9751, 0.7485], ["O", "2i", 0.3818, 0.4143, 0.8365], ["O", "2i", 0.4012, 0.1939, 0.2496], ["O", "2i", 0.4091, 0.1344, 0.9676], ["O", "2i", 0.4226, 0.6278, 0.4429]]}}, "notes_on_the_results": {"notes": ["The lowest orders that were compared lie within 1 meV per magnetic atom of each other, so in this method the crystal would order only below about 10 K, if at all, unless other pairs of spins couple more strongly.", "Through its 8 O, Ca shares edges with 3 Ca, 1 Np and 2 Se, and corners with 2 Np and 3 Se. Through its 7 O, Np shares edges with 1 Ca, 1 Np and 1 Se, and corners with 2 Ca and 3 Se. Through its 3 O, Se1 shares an edge with 1 Np, and corners with 1 Ca and 2 Np. Through its 3 O, Se2 shares edges with 2 Ca, and corners with 2 Ca and 1 Np.", "The magnetic order is undecided, since the lowest states are too close to rank with confidence.", "The gap depends on the order: in r²SCAN and on the same k-points, another state, with a net moment of 1.0 μB per formula unit, has a gap that is 0.11 eV narrower.", "The band gap is direct, at the zone-boundary point k = (0.5, 0, −0.5). The valence bands are as high at the zone-boundary point k = (0, 0.5, −0.5), to within 0.01 eV. r²SCAN puts the filled 5f levels of neptunium too high and the empty ones too low, so the real gap may be much wider than r²SCAN's, as it was by 1.5 to 2 eV in our tests of three dioxides. Here k is in the reciprocal axes of the conventional cell."]}, "run_times": {"relaxation_and_ground_state": ["The learned potential PET-OMat, first guess at the structure, which DFT may not use (24 atoms): 15 s on 4 vCPUs (AMD EPYC).", "r²SCAN single point, 41 runs (spin-polarised): from 24 s (24 atoms, 30 k-points, light settings) to 5.7 min (48 atoms, 16 k-points, light settings) on 16 vCPUs (Intel Xeon), summing to 66 min.", "r²SCAN single point (24 atoms, 24 k-points, light settings): 41 s on 4 vCPUs (Intel Xeon).", "r²SCAN relaxation (24 atoms, 24 k-points, spin-polarised, 12 steps): 3.2 min on 16 vCPUs (Intel Xeon).", "r²SCAN single point with band energies, 3 runs (24 atoms, spin-polarised): from 60 s (18 k-points, bands at 12 k-points) to 6.6 min (120 k-points, bands at 68 k-points) on 16 vCPUs (Intel Xeon), summing to 14 min.", "r²SCAN+SOC single point with band energies, 2 runs (24 atoms, 18 k-points): 4.8 min (bands at 12 k-points) and 77 min (with a search for the band edges over many further k-points) on 16 vCPUs (Intel Xeon).", "Together these used 44 vCPU-hours."]}}